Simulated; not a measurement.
{"formula": "In8As", "space_group": "I4/mmm", "property": "plasma frequency and Fermi velocity", "method": {"name": "r²SCAN", "program": "The DFT code and BoltzTraP2 26.3.1", "known_error": "In our tests on 28 metals, its plasma frequencies missed the measured ones by 13% in the median and were mostly too high, most of all in the magnets Fe and FeSn, at 1.7 and 2.6 times the measured."}, "notes": ["BoltzTraP2 interpolated the bands from 4001 irreducible k-points. The sums over the Fermi surface are at 300 K, without spin–orbit coupling. The plasma frequency is Drude's, unscreened. All electrons are taken to have one mean free path λ, which isn't calculated. Correlations that make electrons heavier are left out."], "structure": {"cell": {"a": 9.321, "c": 5.357}, "sites": [["In", "8h", 0.3363, 0.3363, 0], ["In", "8i", 0.3208, 0, 0], ["As", "2a", 0, 0, 0]], "relaxed_in": "r²SCAN", "starting_structure": "a calculated one from the Alexandria database"}, "values": {"plasma_frequency_eV": 6.55, "rms_fermi_velocity_1e5_m_per_s": 9.49, "resistivity_times_mean_free_path_1e-16_ohm_m2": 11.6, "lowest_plasma_frequency_eV": 6.25, "highest_plasma_frequency_eV": 7.11, "resistivity_times_mean_free_path_along_best_axis_1e-16_ohm_m2": 10.3, "resistivity_times_mean_free_path_along_worst_axis_1e-16_ohm_m2": 12.5}, "ground_state": {"method": "r²SCAN", "program": "dft", "energy_above_hull_meV_per_atom": 143, "magnetic_order": "none"}, "notes_on_the_results": {"notes": ["The plasma frequency is 6.25 eV in the ab plane and 7.11 along c, with a root mean square of 6.55. On their own k-mesh, these sums have 0.47 states per eV and atom at the Fermi level.", "The resistivity times λ is 12.5 × 10⁻¹⁶ Ω m² in the ab plane and 10.3 along c, with a harmonic mean of 11.6."]}, "run_times": {"this_property": ["r²SCAN single point with band energies (9 atoms, 180 k-points, bands at 42 k-points): 23 s on 4 vCPUs (Intel Xeon).", "r²SCAN single point with band energies, 11 runs (9 atoms, 180 k-points): from 7 s (bands at 94 k-points) to 52 s (bands at 2,000 k-points) on 16 vCPUs, summing to 4.2 min.", "BoltzTraP2, band interpolation and Boltzmann transport, 5 runs (9 atoms, 5 bands): from 10 s (42 irreducible k-points) to 29 s (1,503 irreducible k-points) on 4 vCPUs (Intel Xeon), summing to 80 s.", "BoltzTraP2, band interpolation and Boltzmann transport (9 atoms, 5 bands, 4,001 irreducible k-points): 1.8 min on 32 vCPUs (AMD EPYC).", "Together these used 2.2 vCPU-hours."]}}